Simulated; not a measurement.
{"formula": "Cu2O3", "space_group": "Ia-3", "property": "a calculation that gave no result", "of": {"calculation": "the phonons' Boltzmann equation", "settings": {"functional": "r2SCAN", "temperature": 300, "grain": 100}}, "method": {"name": "the phonons' Boltzmann equation, for the crystal as relaxed in r²SCAN", "program": "dft"}, "notes": ["The remaining notes are on the crystal's structure and ground state.", "Without a U, r²SCAN can turn an insulating oxide or halide with moments into a metal.", "r²SCAN can give a metal moments that are too large, or that the real one lacks, and can choose the wrong order."], "caution": "The crystal's structure or ground state is in some doubt; see the notes after the results.", "structure": {"cell": {"a": 9.205}, "sites": [["Cu", "8a", 0, 0, 0], ["Cu", "24d", 0.2848, 0, 0.25], ["O", "48e", 0.0842, 0.127, 0.6487]], "relaxed_in": "r²SCAN", "starting_structure": "a calculated one from the Alexandria database"}, "ground_state": {"method": "r²SCAN", "program": "dft", "energy_above_hull_meV_per_atom": 92, "magnetic_order": "antiferromagnetic"}, "notes_on_the_results": {"notes": ["The conductivity isn't settled, since in 2 of the first 2 pairs of displaced supercells the electrons settled with other magnetic moments than the crystal's at rest. The supercells have other k-points and another smearing than the ground state, which can change a metal's moments too.", "The remaining notes are on the crystal's structure and ground state.", "Another structure of this formula, one from the Materials Project in space group Fdd2, lies 19 meV per atom below the crystal.", "In its magnetic order, a distortion shifts atoms by up to 0.01 Å, which is averaged out in the structure that is given."]}, "run_times": {"this_calculation": ["Drawing of randomly displaced supercells: 3 s on 4 vCPUs (AMD EPYC).", "r²SCAN single point, 4 runs (spin-polarised): from 4.7 min (120 atoms, 18 k-points) to 20 min (200 atoms, 12 k-points) on 16 vCPUs, summing to 48 min.", "Together these used 13 vCPU-hours."]}}